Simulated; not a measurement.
{"formula": "Cr2Ni6Pd", "space_group": "C2/m", "property": "orbital make-up of the electronic states", "method": {"name": "r²SCAN, with Löwdin's projections of the states", "program": "our DFT code", "known_error": "In our tests on 61 crystals, our DFT code and VASP agreed within 0.05 eV on a centre and 1 point on a share nine times in ten, but another choice of orbitals often changes a share by 10 to 60% of itself, and typically moves a centre by 0.1 eV, or by 0.3 for an early metal's d and 0.7 for a metal's p."}, "notes": ["Our DFT code projects the states on free atoms' orbitals, made orthogonal by Löwdin's method, and our own script averages over energy, so counts and shares are approximate.", "A shell's centre is the mean energy of the middle 80% of its filled states, over all its element's atoms, and its marks are the means around their 10% and 90% points. Its count includes its share of the bonds, so a formally empty shell has one too.", "Energies are from the Fermi level, and states are counted down to −12 eV, or −17 for Cr 3d. A shell may have gaps between its marks, so its centre is a mean and needn't be a level. Weight in a distant band can pull a mark far out, and the centre too.", "Densities of states are of both spins, and are converged to about 5%, except beside narrow peaks and in dips. Those at the Fermi level are averaged over about 0.1 eV, so beside a steep edge they take in its tail.", "The rest of the states lies in shells that aren't named, such as most elements' outer s, or in no orbital, as between the atoms. Most metals' empty p shells aren't projected on, so their neighbours' counts and shares take in part of that weight.", "The remaining notes are on the crystal's structure and ground state.", "r²SCAN puts the magnetic metals Cr, Fe and Co too low in energy beside many of their compounds, so one that has been made can seem unstable, most of all where that element is among its competing phases.", "r²SCAN can give a metal moments that are too large, or that the real one lacks, and can choose the wrong order."], "structure": {"cell": {"a": 8.053, "b": 3.562, "c": 7.608, "beta": 108.91}, "sites": [["Cr", "4i", 0.323, 0, 0.7667], ["Ni", "4i", 0.0031, 0, 0.3412], ["Ni", "4i", 0.3366, 0, 0.4485], ["Ni", "4i", 0.3352, 0, 0.1189], ["Pd", "2a", 0, 0, 0]], "relaxed_in": "r²SCAN", "starting_structure": "a calculated one from the Alexandria database"}, "values": {"filled_shells": {"Cr 3d": {"electrons_per_atom": 5.1, "centre_eV": -2.23, "lower_mark_eV": -4.6, "upper_mark_eV": -0.4}, "Ni 3d": {"electrons_per_atom": 8.8, "centre_eV": -1.92, "lower_mark_eV": -3.8, "upper_mark_eV": -0.5}, "Pd 4d": {"electrons_per_atom": 9.3, "centre_eV": -3.82, "lower_mark_eV": -5.2, "upper_mark_eV": -1.1}}, "states_at_the_fermi_level_per_eV_per_atom": 1.09, "mean_states_per_eV_per_atom_in_ranges_from_the_fermi_level": {"−1.5 to 0 eV": 1.97, "−0.3 to 0 eV": 1.57, "0 to 0.3 eV": 0.96, "0 to 1.5 eV": 0.6}, "shares_at_the_fermi_level_percent": {"Ni 3d": 68, "Cr 3d": 20, "Pd 4d": 5, "the rest": 8}, "states_at_the_fermi_level_per_eV_per_atom_of_its_element": {"Cr 3d": 0.96, "Ni 3d": 1.11, "Pd 4d": 0.46}}, "ground_state": {"method": "r²SCAN", "program": "our DFT code", "energy_above_hull_meV_per_atom": 75, "magnetic_order": "antiferromagnetic"}, "notes_on_the_results": {"notes": ["Within 1.5 eV of the Fermi level the density of states, per eV and atom and averaged over about 0.1 eV, is highest (2.32) at −1.25 eV. Within 1.5 eV of the Fermi level it is lowest (0.29) at +0.90 eV."]}, "run_times": {"this_property": ["Our DFT code, r²SCAN single point with density of states (18 atoms, 250 k-points, 1,458-point k-mesh for the density of states, spin-polarised): 5.1 min on 16 vCPUs (AMD EPYC)."]}}